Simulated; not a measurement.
{"formula": "NbPd2Zn3", "space_group": "P4/mmm", "property": "Bader charges", "method": {"name": "r²SCAN, with Bader's analysis of the density", "program": "our DFT code", "known_error": "In our tests on over 100 crystals, our DFT code's and VASP's mean charges of an element differed by 0.01 e in the median, and by about 0.3 e at most, in perchlorates, where our DFT code's match a calculation with all the electrons."}, "notes": ["Sites are numbered by element in the order of the structure's list, and are given only where an element's atoms differ by 0.05 e or more.", "A Bader charge is not an oxidation state: in a salt it's usually smaller, and in an alloy it also counts how the atoms share the space.", "Our own script averages the atoms' charges, and gives any maximum of the density on a bond between two like atoms of a non-metal or metalloid to those atoms.", "Electrons between the atoms, as in an electride, count as an atom's unless the density has a maximum there."], "structure": {"cell": {"a": 2.898, "c": 10.431}, "sites": [["Nb", "1a", 0, 0, 0], ["Pd", "2g", 0, 0, 0.3433], ["Zn", "1d", 0.5, 0.5, 0.5], ["Zn", "2h", 0.5, 0.5, 0.1847]], "relaxed_in": "r²SCAN", "starting_structure": "a calculated one from the Alexandria database"}, "values": {"mean_charges_e": {"Nb": 0.59, "Pd": -0.49, "Zn": 0.13}, "charges_of_unlike_sites_e": {"Zn1": 0.48, "Zn2": -0.05}, "mean_basin_volumes_Å3": {"Nb": 16.5, "Pd": 16.6, "Zn": 12.6}}, "ground_state": {"method": "r²SCAN", "program": "our DFT code", "energy_above_hull_meV_per_atom": 50, "magnetic_order": "none"}, "run_times": {"this_property": ["Our DFT code, r²SCAN single point with Bader charges (6 atoms, 972 k-points): 19 s on 4 vCPUs (AMD EPYC)."]}}